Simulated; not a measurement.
{"formula": "FeBAs2O6", "space_group": "C2/c", "property": "one free layer's structure and bands, and the energy to peel it off the crystal", "method": {"name": "r²SCAN+U+rVV10 (U = 2.5 eV on Fe), with HSE06 for the gap that is marked so", "program": "dft", "known_error": "Layers with moments or a Hubbard U are all but untested against measurement, and in our tests of r²SCAN+rVV10 on others its exfoliation energies lay within the wide scatter of measurements for three crystals and 35% under the one measurement for a fourth, the gaps of 11 monolayers were on average a fifth narrower than tunnelling spectra give on a substrate (which itself narrows them), and the ionisation energies of three dichalcogenides were within 0.15 eV of the usual values on a substrate, so that with the narrow gaps their affinities came out 0.4 to 0.6 eV too large, while wide-gap BN's ionisation energy was 1.5 eV too small. Those tests were all without HSE06."}, "notes": ["Energies are for each Å² that the layer has in the crystal.", "The layer's gap and levels depend on the Hubbard U, and on the program: in our tests on three such layers, two programs' gaps differed by 0.03 to 0.5 eV.", "The layer's values leave out spin–orbit coupling.", "The free layer keeps the order of spins that it has within the crystal, and no other was tried.", "The layer was relaxed with about 14 Å of vacuum between its images, keeping its symmetry, and wasn't tested for distortions or unstable vibrations. Its cell is converged to about 0.3% by its stress, with any steps made between relaxations in fixed cells.", "The space group and the ground state are the bulk crystal's, as are the sizes of the errors in the later notes, though their warnings about the method hold for the layer too.", "The remaining notes are on the crystal's structure and ground state.", "In our tests on oxides, the gap in r²SCAN with a U missed measured ones by 0.5 eV on average, and was about as often too wide as too narrow.", "r²SCAN+U+rVV10 can choose the wrong magnetic order, or give one to a crystal that really has none."], "caution": "Some of these results are doubtful; see the notes after them.", "values": {"exfoliation_energy_meV_per_Å2": 16.1, "exfoliation_energy_meV_per_atom": 32, "exfoliation_energy_without_relaxing_the_layer_meV_per_Å2": 20.6, "layer_band_gap_eV": 2.35, "layer_gap_is_direct": null, "layer_least_direct_gap_eV": 2.41, "layer_least_direct_gap_at": "Γ", "layer_band_gap_hse06_eV": 3.38, "layer_ionisation_energy_eV": 6.03, "layer_electron_affinity_eV": 3.69, "layer_magnetic_order": "antiferromagnetic", "layer_thickness_between_outermost_nuclei_Å": 5.18, "layer_strain_when_freed_percent": {"least": -8.7, "greatest": -0.5}, "layer_spacing_in_the_crystal_Å": 6.48, "shortest_contact_between_layers_Å": 3.2}, "structure": {"free_layer": {"layer_group_in_its_standard_setting": "p2/b11", "cell": {"a": 4.878, "b": 7.296, "gamma": 90.0}, "columns": ["element", "x", "y", "height_Å", "moment_within_its_sphere_μB"], "atoms": [["Fe", 0.25, 0.874, 0.0, -3.93], ["Fe", 0.75, 0.126, 0.0, 3.93], ["B", 0.25, 0.2152, 0.0, 0.0], ["B", 0.75, 0.7848, 0.0, 0.0], ["As", 0.4506, 0.3505, -2.51, 0.0], ["As", 0.9506, 0.6495, -2.51, 0.0], ["As", 0.0494, 0.3505, 2.51, 0.0], ["As", 0.5494, 0.6495, 2.51, 0.0], ["O", 0.2985, 0.5739, -2.59, 0.0], ["O", 0.7985, 0.4261, -2.59, 0.0], ["O", 0.1008, 0.1011, -0.954, 0.0], ["O", 0.6008, 0.8989, -0.954, 0.0], ["O", 0.4681, 0.3212, -0.709, 0.06], ["O", 0.9681, 0.6788, -0.709, -0.06], ["O", 0.0319, 0.3212, 0.709, 0.06], ["O", 0.5319, 0.6788, 0.709, -0.06], ["O", 0.3992, 0.1011, 0.954, 0.0], ["O", 0.8992, 0.8989, 0.954, 0.0], ["O", 0.2015, 0.5739, 2.59, 0.0], ["O", 0.7015, 0.4261, 2.59, 0.0]], "relaxed_in": "r²SCAN+U+rVV10 (U = 2.5 eV on Fe)"}, "bulk_crystal": {"cell": {"a": 13.879, "b": 7.992, "c": 4.903, "beta": 110.89}, "sites": [["Fe", "4e", 0, 0.1146, 0.25], ["B", "4e", 0, 0.8013, 0.25], ["As", "8f", 0.1827, 0.3653, 0.1566], ["O", "8f", 0.0488, 0.2973, 0.0214], ["O", "8f", 0.0742, 0.0918, 0.6798], ["O", "8f", 0.1707, 0.4325, 0.492]], "relaxed_in": "r²SCAN+U+rVV10 (U = 2.5 eV on Fe)", "starting_structure": "a calculated one from the Alexandria database"}}, "ground_state": {"method": "r²SCAN+U+rVV10", "program": "dft", "energy_above_hull_meV_per_atom": 139, "magnetic_order": "antiferromagnetic"}, "notes_on_the_results": {"notes": ["The layer's gap comes out indirect, with its valence top at S and its conduction bottom at Γ, but by under 0.1 eV, too little for the method to settle.", "In HSE06, by the DFT code, at the same positions and without spin–orbit coupling, the layer's gap is 3.38 eV. The crystal's gap in HSE06 is 3.17 eV.", "Another pattern of opposed spins may be lower in the crystal.", "The shortest contact between the crystal's layers is As–O, which may be partly a chemical bond, unlike those in the van der Waals crystals of our tests."]}, "run_times": {"this_property": ["r²SCAN+U+rVV10 single point, 9 runs (20 atoms, spin-polarised): from 15 s (15 k-points, cell with vacuum) to 24 s (75 k-points) on 16 vCPUs (AMD EPYC), summing to 3.1 min.", "r²SCAN+U+rVV10 relaxation in a fixed cell, 9 runs (20 atoms, 15 k-points, spin-polarised, cell with vacuum): from 18 s (4 steps) to 27 s (7 steps) on 16 vCPUs (AMD EPYC), summing to 3.6 min.", "r²SCAN+U+rVV10 single point with band energies, 2 runs (20 atoms, 20 k-points, spin-polarised, cell with vacuum): 33 s (bands at 30 k-points) and 42 s (bands at 49 k-points) on 16 vCPUs (AMD EPYC).", "HSE06 single point with band energies (20 atoms, 18 k-points, bands at 2 k-points, spin-polarised, cell with vacuum): 54 s on 32 vCPUs (AMD EPYC).", "HSE06 single point with band energies (20 atoms, 40 k-points, bands at 2 k-points, spin-polarised): 53 s on 16 vCPUs (AMD EPYC).", "Together these used 2.8 vCPU-hours."]}}